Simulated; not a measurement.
{"formula": "Bi2MnTe4", "space_group": "R-3m", "property": "the optical frequencies, with the atoms that move in each", "method": {"name": "lattice dynamics at Γ, starting from the crystal as relaxed in r²SCAN+D3", "program": "our DFT code", "run_in": "r²SCAN+D3", "as_run": ["Our DFT code calculated the vibrations at Γ from displacements in r²SCAN+D3, for the relaxed crystal, in its magnetic order."], "in_general": "The harmonic frequencies at the zone centre of the primitive cell are calculated in the ground state's own method and magnetic order, for a metal or an insulator. They leave out the longitudinal shift, anharmonicity and the rest of the zone, so they can't show that a crystal is stable. Against 15 or more crystals' measurements, r²SCAN's and HSE06's highest frequency was typically 2 or 3% off, more if soft. Our DFT code gives the force constants, or VASP the forces on displaced atoms, from which our own scripts take them. The scripts impose the crystal's symmetry and the acoustic sum rule, and find the modes."}, "notes": ["Our DFT code calculated the vibrations at Γ from displacements in r²SCAN+D3, for the relaxed crystal, in its magnetic order."], "caution": "Some of these results are doubtful; see the notes after them.", "values": {"lowest_optical_vibration_at_Γ_in_cm⁻¹": 29, "highest_vibration_at_Γ_without_the_longitudinal_shift_in_cm⁻¹": 158}, "structure": {"cell": {"a": 4.307, "c": 41.698}, "sites": [["Bi", "6c", 0, 0, 0.4216], ["Mn", "3a", 0, 0, 0], ["Te", "6c", 0, 0, 0.1298], ["Te", "6c", 0, 0, 0.2963]], "relaxed_in": "r²SCAN+D3", "starting_structure": "a measured one from the Crystallography Open Database"}, "notes_on_the_results": {"notes": ["Optical vibrations at Γ in cm⁻¹, each with the element that has the largest share of its kinetic energy: 29 (×2, 66% Bi), 48 (54% Bi), 55 (×2, 55% Te), 71 (×2, 83% Te), 86 (80% Te), 95 (×2, 60% Te), 110 (×2, 83% Te), 121 (100% Te), 129 (×2, 62% Mn), 138 (42% Te), 153 (54% Te), 158 (51% Mn). In a polar crystal these are the transverse frequencies.", "Each element's frequency in cm⁻¹, if one of its atoms moved in every primitive cell, all in step, with the other atoms held, as a root mean square over sites and directions: Bi 78, Mn 124 and Te 93. The root mean square of all the frequencies at Γ, with the three acoustic ones as zero, is 94 cm⁻¹."], "on_the_method": {"caveats": ["D3's coefficients change steeply with this crystal's size, which may have given it a false cell, energy, modulus or magnetic order."]}}, "run_times": {"this_calculation": ["Our DFT code, r²SCAN+D3 finite-difference Γ-point phonons with their ground state, 2 runs (14 atoms, spin-polarised): 3.5 min (49 k-points) and 14 min (256 k-points) on 16 vCPUs (AMD EPYC)."]}}